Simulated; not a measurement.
{"formula": "RbAuBr2Cl", "space_group": "I4/mmm", "property": "band gap", "method": {"name": "HSE06, without phonons or spin–orbit coupling, but for the values that name the coupling", "program": "dft", "known_error": "In our one test on a compound with trivalent Cu, Ag or Au, the mixed-valent AgO, HSE06's gap was a few tenths of an eV narrower than the measured one, though it often overstates other metals' gaps between d levels."}, "notes": ["HSE06's band edges were sought on its k-mesh, at points where the ground state's bands lie at or near their edges, and where its own levels pointed to a narrower gap. So a place that symmetry doesn't fix is usually taken from those bands, and is only rough.", "The change that spin–orbit coupling makes to the gap is from HSE06 made self-consistent with it.", "Coordinates of k are in the reciprocal axes of the conventional cell."], "structure": {"cell": {"a": 7.596, "c": 10.71}, "sites": [["Rb", "4d", 0, 0.5, 0.25], ["Au", "2a", 0, 0, 0], ["Au", "2b", 0, 0, 0.5], ["Br", "8h", 0.2318, 0.2318, 0], ["Cl", "4e", 0, 0, 0.2836]], "relaxed_in": "r²SCAN+rVV10", "starting_structure": "a calculated one from the Open Quantum Materials Database"}, "values": {"band_gap_eV": 0.59, "gap_type": "indirect", "valence_top_at": "near k = (0.4, 0, 0)", "conduction_bottom_at": "near k = (0.49, 0, 0.08)", "least_direct_gap_eV": 0.65, "least_direct_gap_at": "near k = (0.46, 0, 0.01)", "band_gap_with_spin_orbit_eV": 0.57, "least_direct_gap_with_spin_orbit_eV": 0.62}, "ground_state": {"method": "r²SCAN+rVV10", "program": "dft", "energy_above_hull_meV_per_atom": 0, "band_gap_eV": 0.29, "band_gap_with_spin_orbit_eV": 0.26, "magnetic_order": "none"}, "notes_on_the_results": {"notes": ["At their nearest, the two edges' k-points lie 0.09 Å⁻¹ apart.", "The coupling changes the ground state's gap by at most a third, and on average narrows its direct gaps by under a third of the least one, so the bands are taken not to be inverted by it.", "In hindsight, the test on AgO probably shows no error of HSE06's."]}, "run_times": {"this_property": ["HSE06 single point with band energies, 6 runs (10 atoms): from 10 s (3×3×3 k-mesh, bands at 4 k-points) to 42 s (75 k-points, bands at 12 k-points) on 16 vCPUs, summing to 2.8 min.", "HSE06+SOC single point with band energies, 3 runs (10 atoms, 75 k-points): from 3.8 min (bands at 11 k-points) to 4.0 min (bands at 3 k-points) on 32 vCPUs (Intel Xeon), summing to 12 min.", "Together these used 6.9 vCPU-hours."]}}